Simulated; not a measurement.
{"material": "amorphous SiO₂/largely crystalline HfO₂ with an oxide layer of 75% Ra and 25% Y", "family": "dipole layers between amorphous silica and largely crystalline hafnia", "design": {"dopant": "Ra", "codopant": "Y", "share": 25}, "added_cations_1e14_per_cm2": {"Ra": 5.44, "Y": 1.81}, "method": "Learned potentials made this structure. NEP89 quenched the two films, and PET-MAD relaxed them, and then, with every mass set to 25 u, melted the middle of the stack at 5000 K, held it at 3200 K for 4.5 ps, cooled it to 1400 K in 9 ps and then to 100 K, and relaxed it. r²SCAN at 500 eV (PAW, Γ point, dipole correction) then relaxed it for up to 12 steps, towards 0.12 eV/Å. Atoms tagged 0 stayed where the potentials put them, and those tagged 2 moved as one body. The undoped stacks' and crystalline oxides' values were calculated beforehand in the DFT code, with the same PAW files. A threshold shift is the vacuum step of a blank, which is the same stack with a layer of HfO₂, less this stack's.", "check_against_measurements": "This method missed its check: for six elements, differences between mean shifts were 0.32 V off, where 0.25 was allowed and predicting no change gives 0.44. That supports a large change's direction, and not its size. The other quantities are unchecked. No measured shift was compared for Ra. Measured with Y alone, in other stacks: −0.14 V for 0.1 nm of its oxide, and −0.22 V for 0.7 nm (Zheng et al., IEEE Transactions on Electron Devices, 2022).", "limits": "There is no silicon channel, gate metal or fixed charge, and the layer was put at the interface by hand. The potentials have no explicit long-range electrostatics. PET-MAD's energies favour large dipoles more than r²SCAN's do, so it probably exaggerates differences between layers. The slab's free faces can set its gap. The melt's height is fixed by an assumed volume for each oxide, which the added thickness mostly repeats.", "note": "This is one small glass. Its step scatters from glass to glass by 0.6 to 1.2 V, depending on the layer, so only the mean of many is a prediction. A state's shares are as the DFT code divides it among the atoms, and another division would give other shares.", "zero_of_the_shifts": "The blank only adds HfO₂ to HfO₂, which should shift nothing, yet its vacuum step lies 0.26 ± 0.05 V from that of the stack with no layer, for an unknown cause. So the zero of these shifts is unsure by about that much, and those from the blank were mostly more negative than the measured ones.", "threshold_shift_of_all_cells_V": {"mean": -0.952, "standard_error": 0.089, "cells": 128, "mean_from_the_stack_with_no_layer": -0.687}, "r2SCAN": {"vacuum_step_hafnia_less_silica_eV": -1.33, "slab_gap_eV": 3.449, "highest_filled_state_shares": {"Si": 0.04, "O": 0.94, "Hf": 0.0, "Ra": 0.03, "Y": 0.0}, "lowest_empty_state_shares": {"Si": 0.01, "O": 0.54, "Hf": 0.24, "Ra": 0.12, "Y": 0.09}, "threshold_shift_V": -0.042, "largest_force_left_eV_per_angstrom": 0.112, "dopants": {"Ra": {"effective_coordination_number": 5.96, "oxygen_bond_angstrom": 2.832, "share_of_its_oxygens_on_Si": 0.43, "share_of_its_oxygens_on_Hf": 0.73}, "Y": {"effective_coordination_number": 5.93, "oxygen_bond_angstrom": 2.28, "share_of_its_oxygens_on_Si": 0.15, "share_of_its_oxygens_on_Hf": 0.92}}, "Si_O_Si_bridges": 41, "oxygens_on_one_Si": 14, "O_O_bonds": 0}, "structure_from_the_learned_potentials": {"cell_angstrom": [10.5, 10.5, 30.0], "elements": "Si Si Si O Si O Si O O O O Si Si Si Si O O Si O Si Si O O Si O Si O O Si O O Si O Si O Si Si O Si Si Si O O O O O O O O Si O O O O Si O O O O O O O O O O O O O O O O O O Hf Hf O O O O O O O O O Hf O O O O O O O O Hf O O O Hf O Hf O O Hf O Hf Hf Hf O O O Hf O O Hf Hf O O Hf O O Hf Hf O O O Hf Hf O O Hf Hf O Hf O O O O Hf Hf O O Hf O O O Ra Ra Ra Y Ra Y Ra O O O O Ra O O O O", "tags": "10111100011101110101110110100110100001000111000001010100100100000101011121111211211122212221211122121122112222222211222211212111121121211212122111111111111111111", "positions_angstrom": [[3.457, 5.555, 11.27], [4.583, 10.281, 6.311], [7.262, 6.872, 11.111], [1.047, 1.726, 16.97], [1.5, 6.642, 16.405], [8.484, 4.052, 10.227], [7.96, 3.932, 8.697], [3.571, 0.845, 5.553], [2.392, 4.998, 7.815], [0.425, 0.96, 13.889], [6.156, 6.82, 9.907], [7.774, 4.014, 11.678], [2.43, 1.911, 6.07], [3.677, 0.189, 11.444], [4.984, 2.802, 10.726], [3.047, 0.546, 9.996], [4.439, 0.126, 7.914], [4.461, 2.797, 15.263], [9.932, 1.533, 7.569], [1.303, 1.225, 12.551], [9.724, 10.343, 10.961], [4.629, 6.481, 12.052], [4.771, 2.489, 9.092], [5.097, 8.052, 12.394], [4.098, 4.112, 10.984], [3.667, 1.329, 8.716], [3.156, 6.324, 9.901], [2.744, 3.464, 5.642], [8.448, 7.494, 6.868], [8.559, 2.421, 16.519], [4.238, 1.257, 14.945], [3.612, 7.319, 6.598], [2.435, 5.571, 12.505], [7.721, 10.218, 6.129], [0.664, 5.128, 5.949], [2.115, 6.365, 8.647], [6.062, 6.389, 8.336], [0.457, 0.832, 11.222], [2.249, 4.91, 6.19], [8.604, 1.15, 8.423], [9.87, 1.815, 5.966], [4.701, 1.451, 11.638], [10.41, 9.021, 10.243], [8.776, 7.08, 10.605], [9.361, 3.34, 5.628], [0.924, 1.578, 5.501], [7.606, 2.42, 8.238], [9.434, 7.773, 8.146], [8.337, 8.736, 5.827], [9.972, 7.596, 9.621], [4.711, 6.505, 7.476], [6.466, 3.076, 11.324], [7.852, 10.403, 7.742], [8.964, 9.928, 12.308], [9.651, 4.77, 6.372], [9.295, 4.494, 7.944], [0.706, 6.557, 9.45], [6.132, 10.405, 5.784], [3.072, 6.178, 5.542], [8.564, 3.433, 12.935], [4.128, 8.732, 6.012], [7.008, 7.414, 7.562], [8.808, 6.131, 6.037], [6.715, 4.896, 8.326], [2.352, 7.602, 7.608], [10.44, 6.341, 16.669], [8.712, 0.802, 5.386], [2.525, 0.056, 12.565], [2.51, 1.845, 7.697], [8.773, 0.715, 9.958], [7.276, 5.531, 12.03], [4.189, 3.964, 14.14], [8.577, 1.848, 24.541], [6.605, 2.044, 17.499], [8.881, 0.127, 20.469], [1.914, 8.221, 16.565], [2.666, 10.405, 18.242], [8.547, 3.598, 22.586], [6.041, 2.963, 15.742], [3.492, 3.745, 19.238], [0.892, 8.834, 24.614], [4.453, 8.648, 20.879], [1.966, 5.428, 20.542], [0.968, 3.375, 18.957], [4.701, 5.336, 23.07], [8.58, 8.84, 24.55], [8.544, 0.087, 22.594], [7.478, 7.682, 17.445], [5.821, 3.589, 22.774], [3.331, 1.84, 24.552], [8.55, 7.098, 22.585], [7.93, 2.039, 19.15], [0.577, 7.092, 22.785], [9.882, 2.266, 17.934], [1.873, 2.689, 12.462], [4.598, 5.441, 21.017], [3.332, 8.831, 24.541], [7.291, 7.089, 24.167], [4.371, 6.725, 18.764], [9.957, 5.344, 23.072], [7.419, 9.807, 19.376], [3.509, 3.288, 16.565], [7.285, 3.593, 24.167], [3.298, 7.069, 22.592], [3.229, 7.008, 20.391], [2.671, 2.071, 18.093], [9.957, 8.839, 23.083], [3.291, 0.093, 22.596], [3.292, 3.58, 22.587], [3.33, 5.327, 24.547], [9.957, 1.841, 23.079], [0.89, 1.842, 24.609], [0.887, 5.342, 24.604], [7.288, 0.091, 24.175], [4.178, 5.112, 17.61], [6.931, 0.182, 16.569], [0.569, 3.591, 22.788], [2.042, 0.087, 24.184], [6.141, 8.837, 24.598], [0.57, 0.089, 22.8], [5.317, 3.724, 20.231], [3.831, 5.923, 14.101], [6.136, 5.34, 24.596], [9.968, 9.223, 16.664], [8.577, 5.348, 24.537], [1.852, 3.45, 20.788], [8.174, 9.462, 17.509], [9.875, 1.964, 20.959], [7.048, 4.625, 20.538], [2.04, 7.083, 24.177], [1.01, 9.333, 18.081], [9.942, 0.233, 18.683], [4.7, 1.841, 23.076], [5.087, 1.91, 21.004], [6.138, 1.846, 24.599], [9.721, 8.974, 20.919], [4.799, 5.948, 15.918], [4.708, 8.835, 23.074], [8.694, 3.66, 20.413], [5.816, 0.09, 22.79], [9.916, 5.152, 20.913], [2.041, 3.587, 24.175], [5.823, 7.086, 22.776], [2.42, 1.631, 20.18], [1.535, 7.854, 19.325], [4.456, 9.475, 16.201], [7.035, 7.265, 20.23], [0.68, 3.737, 14.23], [4.063, 0.196, 20.206], [7.776, 5.385, 16.205], [0.394, 5.669, 18.96], [7.437, 1.182, 13.675], [4.487, 9.277, 11.542], [6.703, 8.042, 12.118], [4.625, 7.976, 13.94], [2.03, 6.25, 14.923], [0.25, 8.934, 14.06], [4.818, 1.353, 18.247], [5.889, 4.013, 18.219], [9.172, 4.274, 18.482], [2.194, 5.646, 17.488]]}, "structure_after_r2SCAN": {"cell_angstrom": [10.5, 10.5, 30.0], "elements": "Si Si Si O Si O Si O O O O Si Si Si Si O O Si O Si Si O O Si O Si O O Si O O Si O Si O Si Si O Si Si Si O O O O O O O O Si O O O O Si O O O O O O O O O O O O O O O O O O Hf Hf O O O O O O O O O Hf O O O O O O O O Hf O O O Hf O Hf O O Hf O Hf Hf Hf O O O Hf O O Hf Hf O O Hf O O Hf Hf O O O Hf Hf O O Hf Hf O Hf O O O O Hf Hf O O Hf O O O Ra Ra Ra Y Ra Y Ra O O O O Ra O O O O", "tags": "10111100011101110101110110100110100001000111000001010100100100000101011121111211211122212221211122121122112222222211222211212111121121211212122111111111111111111", "positions_angstrom": [[3.447, 5.624, 11.274], [4.583, 10.281, 6.311], [7.217, 6.924, 11.074], [0.998, 2.468, 16.847], [1.468, 7.083, 16.361], [8.477, 4.086, 10.218], [7.96, 3.932, 8.697], [3.571, 0.845, 5.553], [2.392, 4.998, 7.815], [0.364, 1.224, 13.841], [6.104, 6.859, 9.882], [7.748, 4.087, 11.658], [2.43, 1.911, 6.07], [3.618, 0.287, 11.45], [4.978, 2.855, 10.734], [3.002, 0.593, 9.985], [4.439, 0.126, 7.914], [4.429, 3.18, 15.266], [9.932, 1.533, 7.569], [1.264, 1.382, 12.503], [9.695, 10.368, 10.985], [4.572, 6.634, 12.039], [4.771, 2.489, 9.092], [5.078, 8.196, 12.33], [4.15, 4.21, 10.977], [3.667, 1.329, 8.716], [3.164, 6.357, 9.879], [2.744, 3.464, 5.642], [8.448, 7.494, 6.868], [8.524, 2.971, 16.485], [4.166, 1.636, 15.048], [3.612, 7.319, 6.598], [2.388, 5.705, 12.468], [7.721, 10.218, 6.129], [0.664, 5.128, 5.949], [2.115, 6.365, 8.647], [6.062, 6.389, 8.336], [0.441, 0.85, 11.208], [2.249, 4.91, 6.19], [8.604, 1.15, 8.423], [9.87, 1.815, 5.966], [4.64, 1.538, 11.653], [10.362, 9.024, 10.279], [8.737, 7.062, 10.564], [9.361, 3.34, 5.628], [0.924, 1.578, 5.501], [7.606, 2.42, 8.238], [9.434, 7.773, 8.146], [8.337, 8.736, 5.827], [9.961, 7.605, 9.629], [4.711, 6.505, 7.476], [6.47, 3.103, 11.332], [7.852, 10.403, 7.742], [8.933, 10.013, 12.339], [9.651, 4.77, 6.372], [9.295, 4.494, 7.944], [0.703, 6.572, 9.45], [6.132, 10.405, 5.784], [3.072, 6.178, 5.542], [8.604, 3.607, 12.9], [4.128, 8.732, 6.012], [7.008, 7.414, 7.562], [8.808, 6.131, 6.037], [6.715, 4.896, 8.326], [2.352, 7.602, 7.608], [10.405, 6.822, 16.651], [8.712, 0.802, 5.386], [2.478, 0.184, 12.588], [2.51, 1.845, 7.697], [8.771, 0.722, 9.948], [7.183, 5.586, 11.978], [4.089, 4.291, 14.122], [8.553, 2.407, 24.52], [6.563, 2.518, 17.468], [8.95, 0.665, 20.425], [1.895, 8.666, 16.518], [2.58, 10.972, 18.136], [8.522, 4.158, 22.566], [6.01, 3.376, 15.707], [3.458, 4.257, 19.23], [0.868, 9.393, 24.593], [4.406, 9.201, 20.857], [1.95, 5.953, 20.528], [0.917, 3.905, 18.973], [4.677, 5.895, 23.05], [8.556, 9.4, 24.529], [8.52, 0.646, 22.574], [7.324, 8.212, 17.375], [5.797, 4.149, 22.753], [3.307, 2.4, 24.532], [8.525, 7.657, 22.564], [7.936, 2.543, 19.125], [0.552, 7.652, 22.764], [9.845, 2.825, 17.889], [1.864, 2.814, 12.302], [4.586, 5.988, 20.99], [3.308, 9.39, 24.52], [7.266, 7.648, 24.146], [4.338, 7.244, 18.727], [9.932, 5.904, 23.051], [7.482, 10.286, 19.406], [3.529, 3.761, 16.576], [7.261, 4.153, 24.146], [3.273, 7.629, 22.572], [3.216, 7.538, 20.357], [2.612, 2.603, 18.035], [9.933, 9.398, 23.063], [3.267, 0.652, 22.575], [3.268, 4.14, 22.566], [3.306, 5.886, 24.526], [9.933, 2.401, 23.058], [0.866, 2.401, 24.588], [0.863, 5.901, 24.584], [7.264, 0.65, 24.154], [4.158, 5.611, 17.578], [6.931, 0.666, 16.57], [0.545, 4.151, 22.767], [2.017, 0.647, 24.163], [6.117, 9.396, 24.578], [0.546, 0.648, 22.78], [5.279, 4.256, 20.202], [3.744, 6.248, 14.069], [6.112, 5.9, 24.575], [9.916, 9.668, 16.696], [8.553, 5.908, 24.517], [1.818, 3.978, 20.761], [8.12, 9.922, 17.527], [9.871, 2.527, 20.964], [7.02, 5.127, 20.51], [2.016, 7.643, 24.157], [0.998, 9.804, 18.024], [10.029, 0.802, 18.662], [4.676, 2.4, 23.056], [5.05, 2.458, 20.998], [6.114, 2.406, 24.579], [9.796, 9.534, 20.916], [4.734, 6.349, 15.862], [4.684, 9.394, 23.053], [8.676, 4.2, 20.384], [5.792, 0.65, 22.769], [9.876, 5.703, 20.89], [2.017, 4.147, 24.155], [5.798, 7.645, 22.755], [2.392, 2.158, 20.15], [1.527, 8.352, 19.288], [4.482, 9.793, 16.217], [6.938, 7.761, 20.229], [0.721, 3.947, 14.162], [4.036, 0.753, 20.146], [7.731, 5.776, 16.228], [0.376, 6.191, 18.932], [7.6, 1.436, 13.806], [4.438, 9.379, 11.455], [6.679, 8.123, 12.048], [4.626, 8.232, 13.876], [1.944, 6.665, 14.865], [0.277, 9.188, 14.095], [4.818, 1.845, 18.272], [5.862, 4.516, 18.192], [9.152, 4.814, 18.456], [2.173, 6.111, 17.458]]}, "run_times": ["melt and quench of 2 cells with the learned potential PET-MAD, 64 runs (161 atoms): 4,298 to 8,013 s each on 4 vCPUs (AMD EPYC).", "r²SCAN relaxation, 128 runs (161 atoms): 317 to 2,439 s each on 16 vCPUs (AMD EPYC, Intel Xeon).", "HSE06 single point, 4 runs (161 atoms): 705 to 939 s each on 16 vCPUs (AMD EPYC, Intel Xeon)."]}